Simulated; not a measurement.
{"formula": "CoIr", "space_group": "Cm", "property": "electric field gradients and quadrupole couplings", "method": {"name": "r²SCAN", "program": "dft", "known_error": "These runs use the DFT code's usual PAW data, as the ground state did."}, "notes": ["The gradients are for atoms at rest. Vzz is the tensor's principal value of largest size. A coupling is the size of eQVzz/h, for the isotope's tabulated quadrupole moment Q (Stone, IAEA, INDC(NDS)-0833, 2021). A site's number counts its element's sites in the structure's order.", "Spin–orbit coupling is left out, which can move the gradients at and beside Ir. In our tests it moved some heavy elements' by next to nothing, and Bi's in Bi₂Se₃ by over half.", "The gradients are those of the magnetic state, whose order, uneven filling of the orbitals or slight distortion can give a site a gradient or an asymmetry that the structure's symmetry forbids. Where it makes a site's atoms differ, the largest is given. An NQR line leaves out the hyperfine field of that order, which would split it.", "The remaining notes are on the crystal's structure and ground state.", "r²SCAN puts the magnetic metals Cr, Fe and Co too low in energy beside many of their compounds, so one that has been made can seem unstable, most of all where that element is among its competing phases.", "r²SCAN can give a metal moments that are too large, or that the real one lacks, and can choose the wrong order."], "caution": "Some of these results are doubtful; see the notes after them.", "values": {"sites": {"Co1": {"Vzz_1e21_V_per_m2": 1.26, "asymmetry": 1.0, "isotope": "59Co", "quadrupole_coupling_size_MHz": 12.8, "highest_NQR_line_MHz": 2.46}, "Co2": {"Vzz_1e21_V_per_m2": -0.97, "asymmetry": 0.34, "isotope": "59Co", "quadrupole_coupling_size_MHz": 9.84, "highest_NQR_line_MHz": 2.08}, "Co3": {"Vzz_1e21_V_per_m2": 1.5, "asymmetry": 0.94, "isotope": "59Co", "quadrupole_coupling_size_MHz": 15.2, "highest_NQR_line_MHz": 2.95}, "Ir1": {"Vzz_1e21_V_per_m2": -2.4, "asymmetry": 0.11, "Vzz_axis": "at 45° to its shortest bond (to Co)", "isotope": "191Ir", "quadrupole_coupling_size_MHz": 47.4, "highest_NQR_line_MHz": 23.7}, "Ir2": {"Vzz_1e21_V_per_m2": 4.1, "asymmetry": 0.43, "Vzz_axis": "at 76° to its shortest bond (to Co)", "isotope": "191Ir", "quadrupole_coupling_size_MHz": 80.9, "highest_NQR_line_MHz": 41.7}, "Ir3": {"Vzz_1e21_V_per_m2": 2.59, "asymmetry": 0.24, "Vzz_axis": "at 83° to its shortest bond (to Co)", "isotope": "191Ir", "quadrupole_coupling_size_MHz": 51.0, "highest_NQR_line_MHz": 25.7}}}, "structure": {"cell": {"a": 9.555, "b": 2.666, "c": 6.21, "beta": 104.71}, "sites": [["Co", "2a", 0, 0, 0], ["Co", "2a", 0.0561, 0, 0.6022], ["Co", "2a", 0.3948, 0, 0.2728], ["Ir", "2a", 0.3399, 0, 0.6641], ["Ir", "2a", 0.6668, 0, 0.3276], ["Ir", "2a", 0.7221, 0, 0.9399]], "relaxed_in": "r²SCAN", "starting_structure": "a calculated one from the Alexandria database"}, "ground_state": {"method": "r²SCAN", "program": "dft", "energy_above_hull_meV_per_atom": 28, "magnetic_order": "ferromagnetic"}, "notes_on_the_results": {"notes": ["By Löwdin's projections in the DFT code, Ir1's d orbitals hold 7.97 electrons, and dxy + dx²−y² − (dxz + dyz)/2 − dz² is −0.03, with z along the axis of Vzz; Ir2's d orbitals hold 7.99 electrons, and dxy + dx²−y² − (dxz + dyz)/2 − dz² is +0.09, with z along the axis of Vzz; Ir3's d orbitals hold 7.98 electrons, and dxy + dx²−y² − (dxz + dyz)/2 − dz² is +0.02, with z along the axis of Vzz. These counts move charge from anions to cations, so they compare only between sites with like neighbours, and to about 0.03 electron. A positive imbalance makes Vzz more positive, but uneven p orbitals, which aren't counted, often outweigh it.", "The gradient at Ir1, Ir2 and Ir3 is less sure than the known error says.", "At Co1, Co2 and Co3, a coarser mesh of k-points may change the gradient by up to a quarter, or by 0.04 × 10²¹ V/m² where it is small.", "Where the asymmetry is near 1, Vzz's sign and axis say little.", "The remaining notes are on the crystal's structure and ground state.", "Another structure of this formula, one from the Materials Project in space group P-6m2, lies 17 meV per atom below the crystal."]}, "run_times": {"this_property": ["r²SCAN single point with electric field gradients (6 atoms, 6,075 k-points, spin-polarised): 6.7 min on 16 vCPUs (Intel Xeon).", "r²SCAN single point with electric field gradients on a coarser k-mesh as a check (6 atoms, 2,700 k-points, spin-polarised): 3.8 min on 16 vCPUs (Intel Xeon).", "r²SCAN single point (6 atoms, 1,152 k-points, spin-polarised): 77 s on 16 vCPUs (AMD EPYC).", "Together these used 3.1 vCPU-hours."]}}